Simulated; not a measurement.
{"formula": "TiSe2", "space_group": "P-3m1", "property": "Raman spectrum", "method": {"name": "harmonic modes at Γ, from force constants by displacements in r²SCAN+rVV10", "program": "The DFT code, with our own scripts for the modes and their symmetries", "known_error": "In our tests on 8 metals, half of 23 measured Raman lines were met within 2.1%, but three were 13 to 15% off."}, "notes": ["The lines' areas aren't calculated.", "The k-points can move a metal's low modes far: in our tests a denser mesh raised one by half in one metal, and made a large imaginary one real in another."], "caution": "Some of these results are doubtful; see the notes after them.", "values": {"lines_allowed_by_symmetry": 2, "strongest_line_cm-1": null, "strongest_line_percent_of_area": null, "strongest_line_efficiency_1e-9_per_cm_per_sr": null, "total_efficiency_1e-9_per_cm_per_sr": null, "lines": [{"frequency_cm-1": 144, "symmetry": "Eg", "kinetic_energy_and_motion": "Se 100%"}, {"frequency_cm-1": 203, "symmetry": "A1g", "kinetic_energy_and_motion": "Se 100%"}], "optical_modes_by_where_symmetry_allows_them": {"Raman": "A1g + Eg", "infrared": "A2u + Eu"}}, "structure": {"cell": {"a": 3.543, "c": 6.083}, "sites": [["Ti", "1a", 0, 0, 0], ["Se", "2d", "1/3", "2/3", 0.2501]], "relaxed_in": "r²SCAN+rVV10", "starting_structure": "a measured one from the Crystallography Open Database"}, "ground_state": {"method": "r²SCAN+rVV10", "program": "dft", "energy_above_hull_meV_per_atom": 0, "magnetic_order": "none"}, "notes_on_the_results": {"notes": ["In r²SCAN+rVV10 the crystal has no gap, so any laser would be in resonance.", "Its harmonic spectrum, by frozen waves, has a mode of 46i cm⁻¹ at L, so the crystal may distort at 0 K, and all of this is for the undistorted structure.", "The remaining notes are on the crystal's structure and ground state.", "Only estimates put some other structures of this formula higher, so one may still be lower. They rest on stored DFT results in the DFT code's r²SCAN, shifted by a fit to the scale of the DFT code's r²SCAN+rVV10. Only the shift depends on structures that a learned potential relaxed."]}, "run_times": {"this_property": ["r²SCAN+rVV10 finite-difference Γ-point phonons with their ground state (3 atoms, 3,600 k-points): 37 s on 16 vCPUs (AMD EPYC)."]}}